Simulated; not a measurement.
{"formula": "AgAuP3", "space_group": "C2/m", "property": "electronic permittivity and Born charges", "method": {"name": "HSE06 perturbation theory, with the ions held, on the structure from r²SCAN", "program": "dft", "known_error": "In our tests of HSE06 on 19 crystals without moments, the electronic permittivity was typically 2% from the measured one, and at worst 35% too low."}, "notes": ["The structure's stability wasn't tested in HSE06.", "The values leave out spin–orbit coupling."], "caution": "Some of these results are doubtful; see the notes after them.", "structure": {"cell": {"a": 5.829, "b": 14.81, "c": 4.727, "beta": 106.85}, "sites": [["Ag", "4e", 0.25, 0.25, 0], ["Au", "4h", 0, 0.1096, 0.5], ["P", "4i", 0.3171, 0, 0.0335], ["P", "8j", 0.1671, 0.3802, 0.681]], "relaxed_in": "r²SCAN", "starting_structure": "a calculated one, made by putting other elements into a structure from the Materials Project or the Crystallography Open Database and relaxing it with the learned potential PET-OMat"}, "values": {"electronic_permittivity": null, "refractive_index": null, "principal_refractive_indices": null, "birefringence": null, "reflectance_below_the_gap": null, "electronic_polarisability_Å3_per_formula_unit": null, "electronic_permittivity_tensor": null, "born_charges_e": null}, "ground_state": {"method": "r²SCAN", "program": "dft", "energy_above_hull_meV_per_atom": 7, "magnetic_order": "none"}, "notes_on_the_results": {"notes": ["Those differ slightly, which adds to the error of any difference between the runs, and can by itself fail a check.", "The numbers that follow are only as calculated, and are too unsure to count as results. The response to a field didn't converge with the k-points of our usual mesh, and no finer one was run.", "Electronic permittivity ε∞, with the ions held: 10.19 along b, and from 11.04 to 12.32 in the plane of a and c, with a mean of 11.18. Well below the gap and above the vibrations, the mean gives a refractive index of 3.344, and the birefringence is 0.317.", "Born charges in e, as means over directions: Ag +1.01 (principal values +0.54, +1.06 and +1.43), Au +0.13, P1 −0.11 (principal values −0.35, −0.26 and +0.28), P2 −0.51 (principal values −0.74, −0.55 and −0.25).", "Where the gap without exact exchange is narrow or closed, as it is here, HSE06's electronic permittivity can be far off.", "The remaining notes are on the crystal's structure and ground state.", "The crystal lies 7 meV per atom above another structure of this formula, one from our own calculations in space group C2/m too but with its atoms arranged differently.", "In r²SCAN, a gap as narrow as this crystal's is often half the real one, or less."]}, "run_times": {"this_property": ["HSE06 single point (10 atoms, 40 k-points): 16 s on 16 vCPUs (AMD EPYC).", "HSE06 DFPT permittivity and Born charges with their ground state (10 atoms, 40 k-points): 23 min on 16 vCPUs (AMD EPYC).", "r²SCAN DFPT permittivity and Born charges with their ground state (10 atoms, 40 k-points): 46 s on 16 vCPUs (AMD EPYC).", "r²SCAN DFPT permittivity and Born charges with their ground state (10 atoms, 135 k-points, 189-point k-mesh for the density and further k-points of its own for the field's response): 1.9 min on 16 vCPUs (AMD EPYC).", "Together these used 6.9 vCPU-hours."]}}